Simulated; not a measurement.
{"formula": "Sr3Ca12Zn", "space_group": "P4/mmm", "property": "optical response and colour of a metal", "method": {"name": "r²SCAN", "program": "dft", "known_error": "In our tests on 21 metals, its reflectance near 633 nm missed the measured one by 4 percentage points in the median, but by 19 to 28 in copper, TiN and AuAl₂, and in an earlier test by 38 in VN."}, "notes": ["The spectrum is that of independent particles, without local fields or spin–orbit coupling. The free electrons' damping isn't calculated, but taken as 0.1 eV. The transitions between bands are smeared by 0.1 eV, and their lifetimes, which would smooth peaks and dips, are left out.", "A reflectance is a flat surface's at normal incidence, and the colour is that of its mirror reflection in daylight. They and ε are means over polarisations. The film is free-standing and has that mean ε, and the sunlight is AM1.5G. The sphere is far smaller than the wavelength, and a value for a range is a mean over photon energy.", "The lowest plasmon is taken as the first energy at which ε₁ rises through zero with an ε₂ under 2, or under 5 if that zero is sharp. The strongest peak of energy loss can lie far higher."], "structure": {"cell": {"a": 5.664, "c": 21.262}, "sites": [["Sr", "1a", 0, 0, 0], ["Sr", "2g", 0, 0, 0.2692], ["Ca", "1c", 0.5, 0.5, 0], ["Ca", "1d", 0.5, 0.5, 0.5], ["Ca", "2h", 0.5, 0.5, 0.2734], ["Ca", "4i", 0, 0.5, 0.1354], ["Ca", "4i", 0, 0.5, 0.4051], ["Zn", "1b", 0, 0, 0.5]], "relaxed_in": "r²SCAN", "starting_structure": "a calculated one from the Alexandria database"}, "values": {"unscreened_plasma_energy_of_free_electrons_eV": 2.83, "least_unscreened_plasma_energy_over_polarisations_eV": 2.55, "polarisation_of_plasmon_and_onset": "across c", "lowest_plasmon_eV": 4.26, "interband_onset_eV": null, "width_of_clear_window_above_plasmon_eV": 0.0, "reflectance_percent": {"450 nm": 58, "550 nm": 75, "633 nm": 77, "650 nm": 77}, "permittivity_at_633_nm": {"ε1": -9.3, "ε2": 4.7}, "interband_ε2": {"0.5 eV": 53, "0.75 eV": 27, "1 eV": 19, "1.25 eV": 17, "1.5 eV": 10, "2 eV": 4.2, "3 eV": 2.5, "5 eV": 2.7}, "plasmonic_quality_−ε1/ε2_at_633_nm": 2.0, "colour_CIELAB": {"L*": 89, "a*": -4, "b*": 14, "C*": 15}, "sunlight_absorbed_by_an_opaque_piece_percent": 27, "daylight_through_a_10_nm_film_percent": 64, "width_of_hyperbolic_range_eV": 0.0, "absorption_of_a_small_sphere_in_water_um2_per_um3": {"400 to 700 nm": 71, "700 to 1350 nm": 6.2}, "mean_interband_ε2_from_800_to_2500_nm": 22}, "ground_state": {"method": "r²SCAN", "program": "dft", "energy_above_hull_meV_per_atom": 64, "magnetic_order": "none"}, "notes_on_the_results": {"notes": ["The free electrons' plasma energy is 2.83 eV (3.0 across c and 2.5 along c). The plasmon is given for light polarised across c, where the crystal conducts best. With the transitions between bands, the lowest plasmon lies at 4.26 eV, where that polarisation's ε₁ rises through zero and ε₂, with the free electrons' part, is 1.5. By axis, the lowest plasmons are: 4.26 eV across c and 4.12 eV along c.", "Up to 8 eV, the mean ε₂ of the transitions between bands has a local peak of 2.7 at 5.0 eV. For light polarised across c, the ε₂ of the transitions between bands is already over 1 at 0.3 eV, the lowest energy that is looked at, so no onset is given. It is over 1 at the plasmon, so no clear window, in which it would stay under 1, opens there.", "Between 0.5 and 5 eV, a small sphere of it in water absorbs with its most prominent peak at 2.76 eV, where its cross-section for each volume is 116 μm² per μm³ and ε is −3.2 + 2.3i for the polarisation that absorbs most. The sphere's plasmon needs ε₁ near −3.5 and a small ε₂.", "From 4.12 eV to 4.25 eV, ε₁ is negative for one polarisation and positive for another, and that is the widest of several such stretches. But to count as hyperbolic it has to be larger in size than ε₂ in both, and no such range is 0.05 eV wide. Within that stretch it comes nearest at 4.18 eV, where ε is −0.20 + 1.5i across c and 0.20 + 1.5i along c."]}, "run_times": {"this_property": ["r²SCAN single point with independent-particle optics (16 atoms, 98 k-points, 337 bands, k·p interpolation between the k-points): 5.3 min on 4 vCPUs (Intel Xeon)."]}}